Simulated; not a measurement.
{"series": "Core levels after adsorption of the compounds MI4 on α-cristobalite SiO₂(101) with 4.9 single silanols per nm²", "what_changes": "the central atom M", "about": "These values are gathered from the members' own records, and the series may have further members that aren't given here. A pair of members is compared in the methods that have both. The methods disagree on it if two put it in opposite orders, each by more than any stated margin, and it's otherwise too close to tell if one is within that margin. Signs are counted likewise. A percentage is null where the mean size is within the margin. Agreement between methods doesn't show that they're right.", "quantities": [{"quantity": "shift of the named atom's line from the free molecule's, in eV", "methods_and_checks": ["Plane-wave PAW DFT in VASP 6.6.1, as the difference of total energies with and without a core hole, corrected on a surface for the hole's periodic images. Each functional takes the same structure, which r²SCAN+rVV10 in our DFT code relaxed, mostly from a learned potential's proposal. Each element's binding energies are tied to one measured line, so the functionals' agreement on their size shows little, and it's their changes between members that test them. The runs have a frozen core, and on our test molecules r²SCAN's 2p shifts of Al, Si, P and S were on average 6 to 7% larger than all-electron PySCF's, by up to 0.6 eV, and some metals' were off by as large a share or more. A small shift whose initial- and final-state parts nearly cancel can be off by a larger one. A member with unlike atoms of an element gives the sort that its note names. Unless the quantity names an element, that atom can be of another element from one member to the next, as the one that binds comes first. Outside metals each face has its own zero, its vacuum level, so a change of binding energy between faces includes that of their potentials, and spectra wouldn't show it as it stands. Members can differ in their site and coverage, and their own records have the known errors."], "members": [{"member": "TiI4", "note": "", "r²SCAN": -0.49, "HSE06": -0.47, "PBEsol": -0.52}, {"member": "ZrI4", "note": "3d5/2 of Zr in ZrI4, bonded to 4 I, and to O of the surface; counted from free ZrI4's Zr bonded to 4 I; its sort is unchecked against measurements", "r²SCAN": -0.64, "HSE06": -0.63, "PBEsol": -0.67}, {"member": "HfI4", "note": "4f7/2 of Hf in HfI4, bonded to 4 I, and to O of the surface; counted from free HfI4's Hf bonded to 4 I; its sort is unchecked against measurements", "r²SCAN": -0.57, "HSE06": -0.56, "PBEsol": -0.6}], "agreement": {"margin": 0.1, "all methods": {"on_each_member's_sign": {"agree": 3, "disagree": 0}, "on_each_pair's_order": {"agree": 1, "disagree": 0, "too_close_to_tell": 2}}, "HSE06 against r²SCAN": {"on_each_member's_sign": {"agree": 3, "disagree": 0}, "on_each_pair's_order": {"agree": 1, "disagree": 0, "too_close_to_tell": 2}, "mean_difference": 0.0133, "mean_absolute_difference_as_percent_of_the_mean_size": 2.4, "mean_absolute_difference_in_changes_between_members_as_percent_of_their_mean_size": 6.7}, "PBEsol against r²SCAN": {"on_each_member's_sign": {"agree": 3, "disagree": 0}, "on_each_pair's_order": {"agree": 1, "disagree": 0, "too_close_to_tell": 2}, "mean_difference": -0.03, "mean_absolute_difference_as_percent_of_the_mean_size": 5.3, "mean_absolute_difference_in_changes_between_members_as_percent_of_their_mean_size": 0.0}}}, {"quantity": "I 3d5/2 binding energy from the clean face's vacuum level, in eV", "methods_and_checks": ["Plane-wave PAW DFT in VASP 6.6.1, as the difference of total energies with and without a core hole, corrected on a surface for the hole's periodic images. Each functional takes the same structure, which r²SCAN+rVV10 in our DFT code relaxed, mostly from a learned potential's proposal. Each element's binding energies are tied to one measured line, so the functionals' agreement on their size shows little, and it's their changes between members that test them. The runs have a frozen core, and on our test molecules r²SCAN's 2p shifts of Al, Si, P and S were on average 6 to 7% larger than all-electron PySCF's, by up to 0.6 eV, and some metals' were off by as large a share or more. A small shift whose initial- and final-state parts nearly cancel can be off by a larger one. A member with unlike atoms of an element gives the sort that its note names. Unless the quantity names an element, that atom can be of another element from one member to the next, as the one that binds comes first. Outside metals each face has its own zero, its vacuum level, so a change of binding energy between faces includes that of their potentials, and spectra wouldn't show it as it stands. Members can differ in their site and coverage, and their own records have the known errors."], "members": [{"member": "TiI4", "note": "", "r²SCAN": 625.12, "HSE06": 625.16, "PBEsol": 625.13}, {"member": "ZrI4", "note": "3d5/2 of I in ZrI4, bonded to Zr; its sort is unchecked against measurements", "r²SCAN": 625.12, "HSE06": 625.15, "PBEsol": 625.13}, {"member": "HfI4", "note": "3d5/2 of I in HfI4, bonded to Hf; its sort is unchecked against measurements", "r²SCAN": 625.23, "HSE06": 625.26, "PBEsol": 625.25}], "agreement": {"margin": 0.1, "all methods": {"on_each_member's_sign": {"agree": 3, "disagree": 0}, "on_each_pair's_order": {"agree": 1, "disagree": 0, "too_close_to_tell": 2}}, "HSE06 against r²SCAN": {"on_each_member's_sign": {"agree": 3, "disagree": 0}, "on_each_pair's_order": {"agree": 1, "disagree": 0, "too_close_to_tell": 2}, "mean_difference": 0.0333, "mean_absolute_difference_as_percent_of_the_mean_size": 0.0, "mean_absolute_difference_in_changes_between_members_as_percent_of_their_mean_size": null}, "PBEsol against r²SCAN": {"on_each_member's_sign": {"agree": 3, "disagree": 0}, "on_each_pair's_order": {"agree": 2, "disagree": 0, "too_close_to_tell": 1}, "mean_difference": 0.0133, "mean_absolute_difference_as_percent_of_the_mean_size": 0.0, "mean_absolute_difference_in_changes_between_members_as_percent_of_their_mean_size": null}}}, {"quantity": "shift from the substrate's own line, of a surface atom that the species has changed, in eV", "methods_and_checks": ["Plane-wave PAW DFT in VASP 6.6.1, as the difference of total energies with and without a core hole, corrected on a surface for the hole's periodic images. Each functional takes the same structure, which r²SCAN+rVV10 in our DFT code relaxed, mostly from a learned potential's proposal. Each element's binding energies are tied to one measured line, so the functionals' agreement on their size shows little, and it's their changes between members that test them. The runs have a frozen core, and on our test molecules r²SCAN's 2p shifts of Al, Si, P and S were on average 6 to 7% larger than all-electron PySCF's, by up to 0.6 eV, and some metals' were off by as large a share or more. A small shift whose initial- and final-state parts nearly cancel can be off by a larger one. A member with unlike atoms of an element gives the sort that its note names. Unless the quantity names an element, that atom can be of another element from one member to the next, as the one that binds comes first. Outside metals each face has its own zero, its vacuum level, so a change of binding energy between faces includes that of their potentials, and spectra wouldn't show it as it stands. Members can differ in their site and coverage, and their own records have the known errors."], "members": [{"member": "TiI4", "note": "1s of surface O bonded to H and Si, and to Ti of the species; its sort is unchecked against measurements", "r²SCAN": 0.85, "HSE06": 0.9, "PBEsol": 0.77}, {"member": "ZrI4", "note": "1s of surface O bonded to H and Si, and to Zr of the species; its sort is unchecked against measurements", "r²SCAN": 1.02, "HSE06": 1.07, "PBEsol": 0.93}, {"member": "HfI4", "note": "1s of surface O bonded to H and Si, and to Hf of the species; its sort is unchecked against measurements", "r²SCAN": 1.15, "HSE06": 1.19, "PBEsol": 1.06}], "agreement": {"margin": 0.1, "all methods": {"on_each_member's_sign": {"agree": 3, "disagree": 0}, "on_each_pair's_order": {"agree": 3, "disagree": 0}}, "HSE06 against r²SCAN": {"on_each_member's_sign": {"agree": 3, "disagree": 0}, "on_each_pair's_order": {"agree": 3, "disagree": 0}, "mean_difference": 0.0467, "mean_absolute_difference_as_percent_of_the_mean_size": 4.6, "mean_absolute_difference_in_changes_between_members_as_percent_of_their_mean_size": 3.3}, "PBEsol against r²SCAN": {"on_each_member's_sign": {"agree": 3, "disagree": 0}, "on_each_pair's_order": {"agree": 3, "disagree": 0}, "mean_difference": -0.0867, "mean_absolute_difference_as_percent_of_the_mean_size": 8.6, "mean_absolute_difference_in_changes_between_members_as_percent_of_their_mean_size": 3.3}}}]}